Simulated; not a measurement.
{"formula": "GdIrCu", "space_group": "Imma", "property": "relaxed structure and formation energy", "method": {"name": "r²SCAN", "program": "dft", "known_error": "On alloys and other crystals with few anions or none in our tests, it missed measured formation enthalpies by 0.05 eV per atom and volumes by 1.5% on average. Its competing phases and elements may have used any of our builds. Put on one zero, their energies agreed within 0.13 meV per atom in nine of ten, but about one magnetic run in fifty ended in another state."}, "notes": ["A learned potential took the relaxation's first steps, and DFT finished it. No distortion of lower symmetry was looked for, except any that an order of spins or orbitals brings, so the crystal may be unstable against one.", "The values with spin–orbit coupling rest on a further run, with no atom moved and the spins started along c. All the others leave it out.", "The hull is built from a list of measured and predicted phases of these elements, in the same method. Most of those were relaxed by a learned potential and then loosely by DFT, which in a few left the potential's cell as it was.", "In our tests the cohesive energies of 22 transition metals missed by 0.4 eV per atom on average, and a compound carries its elements' errors in proportion.", "The states at the Fermi level are averaged over about 0.1 eV.", "The formation energy is relative to ferromagnetic hcp Gd, fcc Ir and fcc Cu.", "Our list of phases has no other structure of this formula, so none was compared.", "r²SCAN can choose the wrong magnetic order in a metal."], "caution": "Some of these results are doubtful; see the notes after them.", "values": {"formation_energy_eV_per_atom": -0.56, "energy_above_hull_meV_per_atom": 0, "cohesive_energy_eV_per_atom": 5.57, "band_gap_eV": 0.0, "states_at_fermi_level_per_eV_per_atom": 0.47, "unenhanced_sommerfeld_coefficient_mJ_per_K2_per_mol_of_atoms": 1.11, "density_g_per_cm3": 13.3, "volume_Å3_per_atom": 17.18, "magnetic_order": "ferromagnetic", "kind_of_order_is_decided_in_this_method": false, "net_moment_μB_per_formula_unit": 7.15, "formation_energy_with_spin_orbit_eV_per_atom": -0.561, "band_gap_with_spin_orbit_eV": 0.0, "states_at_fermi_level_with_spin_orbit_per_eV_per_atom": 0.47, "dimensions_of_bonding": 3, "is_polar": false, "nearest_neighbours_Å": {"Cu–Cu": 2.48, "Ir–Cu": 2.64, "Gd–Ir": 2.99}, "neighbours": {"Gd": "6 Ir (4 at 2.99 and 2 at 3.14 Å), 6 Cu (2 at 3.07 and 4 at 3.18 Å) and 4 Gd (2 at 3.11 and 2 at 3.34 Å)", "Ir": "4 Cu at 2.64 Å, 2 Ir at 2.77 Å and 6 Gd (4 at 2.99 and 2 at 3.14 Å) [icosahedron]", "Cu": "2 Cu at 2.48 Å, 4 Ir at 2.64 Å and 6 Gd (2 at 3.07 and 4 at 3.18 Å) [icosahedron]"}, "lowest_mixture_of_other_formulas": [{"formula": "Gd2Ir2Cu", "space_group": "Immm", "share_of_atoms": 0.625, "formation_energy_eV_per_atom": -0.659, "structure_is_by_analogy": true}, {"formula": "GdCu5", "space_group": "P6/mmm", "share_of_atoms": 0.25, "formation_energy_eV_per_atom": -0.167, "structure_is_from": "the Materials Project"}, {"formula": "GdIr2", "space_group": "Fd-3m", "share_of_atoms": 0.125, "formation_energy_eV_per_atom": -0.828}], "energy_above_that_mixture_meV_per_atom": -4}, "structure": {"cell": {"a": 4.963, "b": 5.546, "c": 7.491}, "sites": [["Gd", "4e", 0, 0.25, 0.6243], ["Ir", "4a", 0, 0, 0], ["Cu", "4c", 0.25, 0.25, 0.25]], "relaxed_in": "r²SCAN", "before_relaxation": {"source": "a calculated one, made by putting other elements into a structure from the Materials Project or the Crystallography Open Database and relaxing it with the learned potential PET-OMat", "space_group": "Imma", "cell": {"a": 5.002, "b": 5.559, "c": 7.575}, "sites": [["Gd", "4e", 0, 0.25, 0.6238], ["Ir", "4a", 0, 0, 0], ["Cu", "4c", 0.25, 0.25, 0.25]]}}, "notes_on_the_results": {"notes": ["The relaxed crystal is itself among the listed phases, one built by analogy with a form of CaIrCu.", "The magnetic order is undecided, since the lowest states are too close to rank with confidence."]}, "run_times": {"relaxation_and_ground_state": ["The learned potential PET-OMat, first guess at the structure, which DFT may not use (6 atoms): 7 s on 4 vCPUs (Intel Xeon).", "r²SCAN single point, 9 runs (spin-polarised): from 9 s (6 atoms, 96 k-points) to 67 s (12 atoms, 192 k-points, light settings) on 4 vCPUs (Intel Xeon), summing to 5.1 min.", "r²SCAN single point, 7 runs (spin-polarised): from 9 s (12 atoms, 192 k-points, light settings) to 37 s (24 atoms, 96 k-points, light settings) on 16 vCPUs, summing to 2.6 min.", "r²SCAN relaxation (6 atoms, 384 k-points, spin-polarised, 5 steps): 21 s on 4 vCPUs (AMD EPYC 9R45).", "r²SCAN single point with band energies (6 atoms, 1,008 k-points, bands at 348 k-points, spin-polarised): 72 s on 4 vCPUs (Intel Xeon 6975P-C).", "r²SCAN single point with density of states (6 atoms, 6×6×6 k-mesh, 12×12×12 k-mesh for the density of states, spin-polarised): 49 s on 4 vCPUs (AMD EPYC).", "r²SCAN+SOC single point with density of states (6 atoms, 6×6×6 k-mesh, 12×12×12 k-mesh for the density of states): 74 s on 16 vCPUs (AMD EPYC).", "Together these used 91 vCPU-minutes."]}}